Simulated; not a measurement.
{"film": "organosilicate glass (SiCOH) with one methyl group to each Si", "gas": "CH₃OH", "bond": "Si–CH₃", "reaction": "Si–CH₃ + CH₃OH → Si–OCH₃ + CH₄", "method": "Plane-wave PAW DFT in VASP 6.6.1, at Γ, in fixed periodic cells with one molecule and no spin. The learned potential PET-MAD, with D3(BJ), proposed paths from each bond's roomiest sides, chose the bonds that DFT repeats, and chose the optimiser's steps. r²SCAN+rVV10 converged every minimum and saddle on its own forces at 400 eV, and relaxed down both sides of each saddle. Vibrations, and the energies that an outcome or a doubt quotes, are also at those settings. The other energies are single points at those structures, at 600 eV and with harder PAW datasets for most non-metals, in r²SCAN+rVV10, r²SCAN, rev-vdW-DF2 and PBE0-D3(BJ), of which the last three may prefer other structures. The top and the products were also tried as a triplet and with opposed spins, in r²SCAN+rVV10.", "cells": "The film is modelled by 5 periodic cells, with no surface, which were chosen from 12 for a low energy and a wide gap. Each was built from chosen groups, with no dangling bond, by Wooten, Winer and Weaire's bond switching on our own rough springs, at a chosen 1.3 g/cm³, so its chemistry is assumed, and a deposited film has more defects. The learned potential PET-MAD-S 1.6 then relaxed each, with or without a brief anneal, and kept whichever of 70 or more local disturbances lowered it, and r²SCAN+rVV10 relaxed it to zero stress. This record uses 3 of them, with their atoms relaxed again in VASP.", "atoms_in_a_cell": {"Si": 22, "C": 22, "O": 33, "H": 66}, "check_against_measurements": "These reactions missed our check against the literature, which is thin, and covers only H₂O and H₂ at Si–O, Ge–O, Si–Si and Si–N. With zero-point energies, r²SCAN+rVV10's lowest energies of reaction were 0.5 to 1.6 eV under four measured enthalpies, in silica, a sodium silicate and amorphous silicon, with one sign right. That mean error of 1.1 eV, or 530% of their size, misses both our first mark of 35% and the looser 0.3 eV that replaced it. Looking afterwards, we found each measured value between our lowest and typical ones, so these quickly made cells' most strained bonds are probably weaker than those that such measurements see. Only two of three measured orders were right, as H₂ came out harder to free from silicon than from its nitride. Two barriers met their mark of 25% on average, which says little: H₂'s release from silicon was 36% too high, and SiO₂'s typical barrier for H₂O matched a value that a model only extrapolates from the growth of cracks.", "known_errors": "In 14 such reactions of small molecules, all four functionals put the top too low against CCSD(T), by 0.16 to 0.23 eV on average (12 to 18%). So their agreement doesn't bound the error, and a rate may be 10³ to 10⁴ times too high at 25 °C, though tunnelling would raise the true one. Their energies of reaction were 0.03 to 0.05 eV off (4 to 8%). At 26 bonds in films, none of them a sulphide or selenide, our second DFT code agreed in r²SCAN+rVV10 to about 0.01 eV (1 to 2%). So did a 2×2×2 mesh, but for In₂O₃ and silicon's Si–Si, where it was 0.05 to 0.08 eV higher (3 to 13%). The search can miss the molecule's lowest pose near a bond, which leaves a barrier too low. The rest is by the learned potential. In a cell twice as wide, tops moved by 0.05 eV on average (3%) and products by 0.08 eV (13%), mostly down. The choice of random bonds leaves a typical value unsure by about 0.2 eV (11% of a top, and 27% of an energy of reaction), and a lowest value depends on these cells' few most strained bonds. In eight cases of silicon's compounds with no metal, a search with twice the effort moved no lowest or median top or energy of reaction by over 0.07 eV (7% of their mean size).", "definitions": "The molecule H–Y splits across one of the film's bonds M–X, to give M–Y and X–H. Here M is Si, X is C, and Y is the molecule's O. Energies over the free gas include the strain of making room in a cell of fixed volume, which a surface would spare, and which can outweigh the bonds' own energies in a dense film or for a large molecule. The molecule reacts alone, inside the film. A second molecule, a surface, a charge or a radical can lower the barrier greatly. Other reactions, as where H goes to an atom that isn't bonded to M, weren't searched, and may be easier or end lower. These products too may lie lower once they have moved further apart. The top is the path's highest saddle, and the barrier counts from the lowest minimum found before it, which is usually the intact molecule near the bond or bound to M. Its way through the film to that minimum isn't included, and may be the slower step. The potential also proposed other forms of the molecule and of the products near the path's two ends, and the ways between those and the path weren't followed. The energy of reaction is that of the products' lowest form found, with the molecule that leaves taken to the gas. Where the film relaxed lower once the gas was taken away, energies count from that. Rates are for one bond, by harmonic transition-state theory, with no tunnelling or back reaction. Only the molecule, M, X and X's own H vibrate, none more softly than 60 cm⁻¹. A prefactor goes with the barrier as given, and so holds the zero-point term. The rate at 1 bar is the rate once there times the chance that a molecule is there, in equilibrium with an ideal gas, and free energies have each gas at 1 bar. The film needn't last at these temperatures.", "search": "The cells have 66 such bonds. The potential searched 24 at random, and 24 more whose tops or products were their cell's lowest in a quicker look at the rest. At the random ones it found a saddle at 24. Those counts aren't DFT's.", "summary_eV": {"the lowest top over the free gas": {"r²SCAN+rVV10": 1.43, "r²SCAN": 1.77, "rev-vdW-DF2": 1.47, "PBE0-D3(BJ)": 1.55}, "the barrier at the bond with the lowest top": {"r²SCAN+rVV10": 1.82, "r²SCAN": 1.82, "rev-vdW-DF2": 1.73, "PBE0-D3(BJ)": 1.86}, "the lowest energy of reaction": {"r²SCAN+rVV10": -1.4, "r²SCAN": -1.32, "rev-vdW-DF2": -1.3, "PBE0-D3(BJ)": -1.28}, "a typical top over the free gas": {"r²SCAN+rVV10": 1.86, "r²SCAN": 2.21, "rev-vdW-DF2": 1.9, "PBE0-D3(BJ)": 2.03, "note": "It's over 3 bonds."}, "a typical barrier": {"r²SCAN+rVV10": 2.07, "r²SCAN": 2.08, "rev-vdW-DF2": 2.01, "PBE0-D3(BJ)": 2.17, "note": "It's over 3 bonds."}, "a typical energy of reaction": {"r²SCAN+rVV10": -1.26, "r²SCAN": -1.19, "rev-vdW-DF2": -1.16, "PBE0-D3(BJ)": -1.15, "note": "It's over 3 bonds."}}, "methods_agree_on": {"the sign of the lowest energy of reaction": true, "the sign of a typical energy of reaction": true, "the order of the bonds' tops": true, "the order of their energies of reaction": true}, "bonds": [{"cell": 1, "atoms_M_and_X": [20, 40], "chosen_for": "being typical", "outcome": "The path has one saddle. The barrier counts from another minimum of the molecule's, which lies 0.36 eV under the path's start.", "over_the_free_gas_and_the_bare_film_eV": {"before the top": {"r²SCAN+rVV10": -0.3, "r²SCAN": 0.03, "rev-vdW-DF2": -0.24, "PBE0-D3(BJ)": -0.19}, "top": {"r²SCAN+rVV10": 1.92, "r²SCAN": 2.24, "rev-vdW-DF2": 1.92, "PBE0-D3(BJ)": 2.09}, "products": {"r²SCAN+rVV10": -1.31, "r²SCAN": -1.25, "rev-vdW-DF2": -1.23, "PBE0-D3(BJ)": -1.19}}, "barrier_eV": {"r²SCAN+rVV10": 2.22, "r²SCAN": 2.21, "rev-vdW-DF2": 2.16, "PBE0-D3(BJ)": 2.28}, "r²SCAN+rVV10": {"zero-point_energies_to_add_eV": {"before the top": 0.06, "top": -0.06, "products": -0.02}, "top's_imaginary_wavenumber_with_the_rest_of_the_film_held_per_cm": 1040, "bare_film": {"M's_neighbours_Å": "O 1.64, O 1.65, C 1.85, C 1.86", "X's_neighbours_Å": "H 1.10, H 1.10, H 1.10, Si 1.86", "angles_at_X_from_M_degrees": [110, 111, 112], "distances_Å": {"M–X": 1.86}, "Bader_charges": {"M": 3.04, "X": -0.75}, "gap_at_Γ_eV": {"r²SCAN+rVV10": 5.91, "PBE0-D3(BJ)": 7.65}}, "before the top": {"distances_Å": {"M–X": 1.85, "M–Y": 3.37, "Y–H": 0.97, "X–H": 3.5}, "Bader_charges": {"M": 3.04, "X": -0.78, "Y": -1.2, "H": 0.63}, "Y's_neighbours_Å": "H 0.97, C 1.42", "gap_at_Γ_eV": {"r²SCAN+rVV10": 5.46, "PBE0-D3(BJ)": 7.45}}, "top": {"distances_Å": {"M–X": 2.21, "M–Y": 1.9, "Y–H": 1.28, "X–H": 1.33}, "Bader_charges": {"M": 3.07, "X": -0.59, "Y": -1.27, "H": 0.4}, "gap_at_Γ_eV": {"r²SCAN+rVV10": 5.24, "PBE0-D3(BJ)": 7.03}}, "products": {"distances_Å": {"M–Y": 1.64}, "Bader_charges": {"M": 3.14, "Y": -1.4}, "Y's_neighbours_Å": "C 1.42, Si 1.64", "gap_at_Γ_eV": {"r²SCAN+rVV10": 5.88, "PBE0-D3(BJ)": 7.81}}, "atoms_about_M_at_the_top_Å": "Si(M) 0.00 0.00 0.00; O 1.33 0.24 0.92; O -0.49 -1.45 0.69; H(H) -0.89 1.55 0.28; C 0.04 -0.54 -1.79; O(Y) 0.10 1.84 -0.46; C(X) -1.81 0.85 0.93; H -0.06 -1.63 -1.87; H 0.97 -0.23 -2.27; H -0.77 -0.09 -2.37; H -2.53 0.21 0.40; H -1.63 0.47 1.94; C -0.33 2.34 -1.72; H -2.29 1.84 1.03; H -1.38 2.07 -1.94; H 0.30 1.95 -2.53; H 0.14 1.87 3.00; H 0.69 3.04 1.80; H -0.26 3.43 -1.70; H -1.32 4.36 -0.03", "rates": {"25 °C": {"log10_prefactor_per_s": 14.2, "log10_rate_once_there_per_s": -23.4, "log10_rate_at_1_bar_per_s": -27.8, "its_range_over_the_methods": [-33.3, -27.8], "free_energy_of_reaction_eV": -1.24}, "400 °C": {"log10_prefactor_per_s": 13.0, "log10_rate_once_there_per_s": -3.6, "log10_rate_at_1_bar_per_s": -10.1, "its_range_over_the_methods": [-12.5, -10.1], "free_energy_of_reaction_eV": -1.15}, "900 °C": {"log10_prefactor_per_s": 12.7, "log10_rate_once_there_per_s": 3.2, "log10_rate_at_1_bar_per_s": -3.8, "its_range_over_the_methods": [-5.3, -3.8], "free_energy_of_reaction_eV": -1.02}}}}, {"cell": 2, "atoms_M_and_X": [1, 37], "chosen_for": "low products", "outcome": "The path has one saddle.", "over_the_free_gas_and_the_bare_film_eV": {"before the top": {"r²SCAN+rVV10": -0.04, "r²SCAN": 0.3, "rev-vdW-DF2": 0.06, "PBE0-D3(BJ)": 0.01}, "top": {"r²SCAN+rVV10": 1.57, "r²SCAN": 1.94, "rev-vdW-DF2": 1.66, "PBE0-D3(BJ)": 1.74}, "products": {"r²SCAN+rVV10": -1.4, "r²SCAN": -1.32, "rev-vdW-DF2": -1.3, "PBE0-D3(BJ)": -1.28}}, "barrier_eV": {"r²SCAN+rVV10": 1.62, "r²SCAN": 1.65, "rev-vdW-DF2": 1.6, "PBE0-D3(BJ)": 1.73}, "r²SCAN+rVV10": {"zero-point_energies_to_add_eV": {"before the top": 0.07, "top": -0.07, "products": -0.01}, "top's_imaginary_wavenumber_with_the_rest_of_the_film_held_per_cm": 1130, "bare_film": {"M's_neighbours_Å": "O 1.61, O 1.63, O 1.63, C 1.85", "X's_neighbours_Å": "H 1.09, H 1.10, H 1.10, Si 1.85", "angles_at_X_from_M_degrees": [111, 111, 112], "distances_Å": {"M–X": 1.85}, "Bader_charges": {"M": 3.16, "X": -0.77}, "gap_at_Γ_eV": {"r²SCAN+rVV10": 5.89, "PBE0-D3(BJ)": 7.66}}, "before the top": {"distances_Å": {"M–X": 1.83, "M–Y": 4.29, "Y–H": 0.97, "X–H": 3.26}, "Bader_charges": {"M": 3.16, "X": -0.84, "Y": -1.18, "H": 0.61}, "Y's_neighbours_Å": "H 0.97, C 1.42", "gap_at_Γ_eV": {"r²SCAN+rVV10": 5.56, "PBE0-D3(BJ)": 7.58}}, "top": {"distances_Å": {"M–X": 2.17, "M–Y": 1.79, "Y–H": 1.11, "X–H": 1.5}, "Bader_charges": {"M": 3.2, "X": -0.64, "Y": -1.33, "H": 0.57}, "gap_at_Γ_eV": {"r²SCAN+rVV10": 5.45, "PBE0-D3(BJ)": 7.17}}, "products": {"distances_Å": {"M–Y": 1.62}, "Bader_charges": {"M": 3.26, "Y": -1.4}, "Y's_neighbours_Å": "C 1.43, Si 1.62", "gap_at_Γ_eV": {"r²SCAN+rVV10": 5.9, "PBE0-D3(BJ)": 7.71}}, "atoms_about_M_at_the_top_Å": "Si(M) 0.00 0.00 0.00; O 1.16 1.16 0.07; O -0.95 -0.09 1.33; O -1.10 0.74 -1.03; O(Y) 0.30 -1.22 -1.28; H(H) 0.81 -1.73 -0.45; C(X) 1.28 -1.46 0.96; H 1.48 -0.73 1.74; H 0.78 -2.31 1.44; H 2.28 -1.78 0.61; C -0.36 -1.54 -2.53; H -0.53 -0.61 -3.06; H -1.31 -2.04 -2.32; H -1.60 -3.43 -0.29; H 0.30 -2.19 -3.10; H 2.24 -1.33 -2.91; H 2.58 -3.24 -1.30", "rates": {"25 °C": {"log10_prefactor_per_s": 14.2, "log10_rate_once_there_per_s": -13.1, "log10_rate_at_1_bar_per_s": -21.8, "its_range_over_the_methods": [-28.0, -21.8], "free_energy_of_reaction_eV": -1.29}, "400 °C": {"log10_prefactor_per_s": 13.0, "log10_rate_once_there_per_s": 0.9, "log10_rate_at_1_bar_per_s": -7.4, "its_range_over_the_methods": [-10.2, -7.4], "free_energy_of_reaction_eV": -1.16}, "900 °C": {"log10_prefactor_per_s": 12.7, "log10_rate_once_there_per_s": 5.7, "log10_rate_at_1_bar_per_s": -2.2, "its_range_over_the_methods": [-3.8, -2.2], "free_energy_of_reaction_eV": -0.98}}}}, {"cell": 2, "atoms_M_and_X": [8, 30], "chosen_for": "a low top", "outcome": "The path has one saddle. The barrier counts from another minimum of the molecule's, which lies 0.10 eV under the path's start.", "over_the_free_gas_and_the_bare_film_eV": {"before the top": {"r²SCAN+rVV10": -0.4, "r²SCAN": -0.06, "rev-vdW-DF2": -0.26, "PBE0-D3(BJ)": -0.31}, "top": {"r²SCAN+rVV10": 1.43, "r²SCAN": 1.77, "rev-vdW-DF2": 1.47, "PBE0-D3(BJ)": 1.55}, "products": {"r²SCAN+rVV10": -1.3, "r²SCAN": -1.23, "rev-vdW-DF2": -1.19, "PBE0-D3(BJ)": -1.19}}, "barrier_eV": {"r²SCAN+rVV10": 1.82, "r²SCAN": 1.82, "rev-vdW-DF2": 1.73, "PBE0-D3(BJ)": 1.86}, "r²SCAN+rVV10": {"zero-point_energies_to_add_eV": {"before the top": 0.06, "top": -0.06, "products": -0.01}, "top's_imaginary_wavenumber_with_the_rest_of_the_film_held_per_cm": 927, "bare_film": {"M's_neighbours_Å": "O 1.64, O 1.64, C 1.85, C 1.85", "X's_neighbours_Å": "H 1.09, H 1.10, H 1.10, Si 1.85", "angles_at_X_from_M_degrees": [111, 111, 112], "distances_Å": {"M–X": 1.85}, "Bader_charges": {"M": 3.04, "X": -0.73}, "gap_at_Γ_eV": {"r²SCAN+rVV10": 5.89, "PBE0-D3(BJ)": 7.66}}, "before the top": {"distances_Å": {"M–X": 1.85, "M–Y": 4.14, "Y–H": 0.97, "X–H": 3.5}, "Bader_charges": {"M": 3.04, "X": -0.75, "Y": -1.19, "H": 0.61}, "Y's_neighbours_Å": "H 0.97, C 1.43", "gap_at_Γ_eV": {"r²SCAN+rVV10": 5.36, "PBE0-D3(BJ)": 7.39}}, "top": {"distances_Å": {"M–X": 2.2, "M–Y": 1.82, "Y–H": 1.09, "X–H": 1.54}, "Bader_charges": {"M": 3.06, "X": -0.55, "Y": -1.32, "H": 0.58}, "gap_at_Γ_eV": {"r²SCAN+rVV10": 4.83, "PBE0-D3(BJ)": 6.51}}, "products": {"distances_Å": {"M–Y": 1.64}, "Bader_charges": {"M": 3.14, "Y": -1.39}, "Y's_neighbours_Å": "C 1.42, Si 1.64", "gap_at_Γ_eV": {"r²SCAN+rVV10": 5.91, "PBE0-D3(BJ)": 7.76}}, "atoms_about_M_at_the_top_Å": "Si(M) 0.00 0.00 0.00; O 0.16 -1.34 0.94; O -1.06 -0.67 -1.15; O(Y) -1.33 1.12 0.54; C 1.37 0.56 -1.13; H(H) -0.61 1.32 1.33; C(X) 0.90 1.20 1.60; H 1.12 1.55 -1.52; H 1.49 -0.11 -1.99; H 1.71 0.48 1.75; H 2.33 0.66 -0.63; H 1.34 2.14 1.24; C -2.74 0.85 0.69; H 2.39 -1.70 0.58; H 0.53 1.37 2.63; H -3.12 0.50 -0.27; H -2.90 0.10 1.47; H -3.21 1.79 0.98", "rates": {"25 °C": {"log10_prefactor_per_s": 14.3, "log10_rate_once_there_per_s": -16.5, "log10_rate_at_1_bar_per_s": -19.1, "its_range_over_the_methods": [-24.9, -19.1], "free_energy_of_reaction_eV": -1.22}, "400 °C": {"log10_prefactor_per_s": 13.2, "log10_rate_once_there_per_s": -0.4, "log10_rate_at_1_bar_per_s": -6.0, "its_range_over_the_methods": [-8.6, -6.0], "free_energy_of_reaction_eV": -1.13}, "900 °C": {"log10_prefactor_per_s": 12.9, "log10_rate_once_there_per_s": 5.1, "log10_rate_at_1_bar_per_s": -1.3, "its_range_over_the_methods": [-2.8, -1.3], "free_energy_of_reaction_eV": -1.01}}}}, {"cell": 2, "atoms_M_and_X": [11, 24], "chosen_for": "being typical", "outcome": "The path has one saddle. The barrier counts from another minimum of the molecule's, which lies 0.10 eV under the path's start.", "over_the_free_gas_and_the_bare_film_eV": {"before the top": {"r²SCAN+rVV10": -0.25, "r²SCAN": 0.08, "rev-vdW-DF2": -0.13, "PBE0-D3(BJ)": -0.19}, "top": {"r²SCAN+rVV10": 1.88, "r²SCAN": 2.25, "rev-vdW-DF2": 1.91, "PBE0-D3(BJ)": 2.06}, "products": {"r²SCAN+rVV10": -1.27, "r²SCAN": -1.2, "rev-vdW-DF2": -1.14, "PBE0-D3(BJ)": -1.15}}, "barrier_eV": {"r²SCAN+rVV10": 2.13, "r²SCAN": 2.16, "rev-vdW-DF2": 2.04, "PBE0-D3(BJ)": 2.26}, "r²SCAN+rVV10": {"zero-point_energies_to_add_eV": {"before the top": 0.07, "top": -0.05, "products": -0.01}, "top's_imaginary_wavenumber_with_the_rest_of_the_film_held_per_cm": 1011, "bare_film": {"M's_neighbours_Å": "O 1.62, O 1.63, O 1.64, C 1.84", "X's_neighbours_Å": "H 1.09, H 1.09, H 1.10, Si 1.84", "angles_at_X_from_M_degrees": [110, 111, 113], "distances_Å": {"M–X": 1.84}, "Bader_charges": {"M": 3.15, "X": -0.77}, "gap_at_Γ_eV": {"r²SCAN+rVV10": 5.89, "PBE0-D3(BJ)": 7.66}}, "before the top": {"distances_Å": {"M–X": 1.84, "M–Y": 5.29, "Y–H": 0.97, "X–H": 4.93}, "Bader_charges": {"M": 3.15, "X": -0.76, "Y": -1.18, "H": 0.62}, "Y's_neighbours_Å": "H 0.97, C 1.43", "gap_at_Γ_eV": {"r²SCAN+rVV10": 5.27, "PBE0-D3(BJ)": 7.3}}, "top": {"distances_Å": {"M–X": 2.24, "M–Y": 1.84, "Y–H": 1.15, "X–H": 1.43}, "Bader_charges": {"M": 3.18, "X": -0.57, "Y": -1.3, "H": 0.52}, "gap_at_Γ_eV": {"r²SCAN+rVV10": 5.03, "PBE0-D3(BJ)": 6.76}}, "products": {"distances_Å": {"M–Y": 1.62}, "Bader_charges": {"M": 3.25, "Y": -1.38}, "Y's_neighbours_Å": "C 1.43, Si 1.62", "gap_at_Γ_eV": {"r²SCAN+rVV10": 5.84, "PBE0-D3(BJ)": 7.69}}, "atoms_about_M_at_the_top_Å": "Si(M) 0.00 0.00 0.00; O 0.48 -0.12 1.54; O -1.65 -0.04 -0.13; O 0.26 -1.52 -0.65; O(Y) 1.55 0.60 -0.80; H(H) 0.91 1.53 -0.61; C(X) -0.23 2.23 -0.07; H -0.77 2.22 0.87; H -0.90 2.56 -0.86; C 2.78 0.67 -0.04; H 2.84 -0.19 0.63; H 0.54 3.01 0.04; H 2.79 1.60 0.54; H 2.62 -1.51 -1.60; H 3.61 0.67 -0.74; H 0.59 2.58 -3.11; O 2.93 1.43 -3.19", "rates": {"25 °C": {"log10_prefactor_per_s": 13.6, "log10_rate_once_there_per_s": -22.4, "log10_rate_at_1_bar_per_s": -27.5, "its_range_over_the_methods": [-33.7, -27.5], "free_energy_of_reaction_eV": -1.17}, "400 °C": {"log10_prefactor_per_s": 12.5, "log10_rate_once_there_per_s": -3.5, "log10_rate_at_1_bar_per_s": -10.1, "its_range_over_the_methods": [-12.9, -10.1], "free_energy_of_reaction_eV": -1.04}, "900 °C": {"log10_prefactor_per_s": 12.1, "log10_rate_once_there_per_s": 3.0, "log10_rate_at_1_bar_per_s": -4.0, "its_range_over_the_methods": [-5.6, -4.0], "free_energy_of_reaction_eV": -0.86}}}}, {"cell": 2, "atoms_M_and_X": [21, 25], "chosen_for": "being typical", "outcome": "The path has one saddle. The barrier counts from another minimum of the molecule's, which lies 0.08 eV under the path's start.", "over_the_free_gas_and_the_bare_film_eV": {"before the top": {"r²SCAN+rVV10": -0.08, "r²SCAN": 0.26, "rev-vdW-DF2": 0.02, "PBE0-D3(BJ)": -0.03}, "top": {"r²SCAN+rVV10": 1.78, "r²SCAN": 2.13, "rev-vdW-DF2": 1.86, "PBE0-D3(BJ)": 1.93}, "products": {"r²SCAN+rVV10": -1.21, "r²SCAN": -1.14, "rev-vdW-DF2": -1.1, "PBE0-D3(BJ)": -1.1}}, "barrier_eV": {"r²SCAN+rVV10": 1.85, "r²SCAN": 1.87, "rev-vdW-DF2": 1.84, "PBE0-D3(BJ)": 1.96}, "r²SCAN+rVV10": {"zero-point_energies_to_add_eV": {"before the top": 0.07, "top": -0.05, "products": -0.01}, "top's_imaginary_wavenumber_with_the_rest_of_the_film_held_per_cm": 1103, "bare_film": {"M's_neighbours_Å": "O 1.62, O 1.62, O 1.63, C 1.84", "X's_neighbours_Å": "H 1.09, H 1.09, H 1.09, Si 1.84", "angles_at_X_from_M_degrees": [110, 111, 112], "distances_Å": {"M–X": 1.84}, "Bader_charges": {"M": 3.16, "X": -0.74}, "gap_at_Γ_eV": {"r²SCAN+rVV10": 5.89, "PBE0-D3(BJ)": 7.66}}, "before the top": {"distances_Å": {"M–X": 1.84, "M–Y": 3.69, "Y–H": 0.97, "X–H": 2.9}, "Bader_charges": {"M": 3.15, "X": -0.8, "Y": -1.2, "H": 0.63}, "Y's_neighbours_Å": "H 0.97, C 1.42", "gap_at_Γ_eV": {"r²SCAN+rVV10": 5.5, "PBE0-D3(BJ)": 7.51}}, "top": {"distances_Å": {"M–X": 2.17, "M–Y": 1.77, "Y–H": 1.11, "X–H": 1.51}, "Bader_charges": {"M": 3.2, "X": -0.58, "Y": -1.33, "H": 0.58}, "gap_at_Γ_eV": {"r²SCAN+rVV10": 5.25, "PBE0-D3(BJ)": 6.97}}, "products": {"distances_Å": {"M–Y": 1.62}, "Bader_charges": {"M": 3.26, "Y": -1.39}, "Y's_neighbours_Å": "C 1.42, Si 1.62", "gap_at_Γ_eV": {"r²SCAN+rVV10": 5.92, "PBE0-D3(BJ)": 7.69}}, "atoms_about_M_at_the_top_Å": "Si(M) 0.00 0.00 0.00; O -1.03 -1.27 0.13; O 1.58 -0.31 -0.29; O 0.08 0.34 1.64; O(Y) -0.40 1.69 -0.34; H(H) -0.63 1.27 -1.33; C(X) -0.37 0.02 -2.14; H 0.14 -0.95 -2.24; H -1.40 -0.14 -2.49; C -0.99 2.70 0.52; H 0.15 0.66 -2.85; Si 2.48 -1.64 -0.18; H -0.34 2.80 1.38; H -1.98 2.39 0.83; H 2.26 0.97 -2.51; H -3.31 0.91 -0.86; H -1.04 3.64 -0.04; H -1.36 3.41 -2.71; H -1.08 1.38 -4.34", "rates": {"25 °C": {"log10_prefactor_per_s": 14.2, "log10_rate_once_there_per_s": -17.1, "log10_rate_at_1_bar_per_s": -25.6, "its_range_over_the_methods": [-31.6, -25.6], "free_energy_of_reaction_eV": -1.12}, "400 °C": {"log10_prefactor_per_s": 13.1, "log10_rate_once_there_per_s": -0.7, "log10_rate_at_1_bar_per_s": -9.2, "its_range_over_the_methods": [-11.8, -9.2], "free_energy_of_reaction_eV": -1.0}, "900 °C": {"log10_prefactor_per_s": 12.8, "log10_rate_once_there_per_s": 4.9, "log10_rate_at_1_bar_per_s": -3.3, "its_range_over_the_methods": [-4.8, -3.3], "free_energy_of_reaction_eV": -0.84}}}}, {"cell": 3, "atoms_M_and_X": [22, 29], "chosen_for": "a low top", "outcome": "The path has one saddle.", "over_the_free_gas_and_the_bare_film_eV": {"before the top": {"r²SCAN+rVV10": -0.57, "r²SCAN": -0.28, "rev-vdW-DF2": -0.54, "PBE0-D3(BJ)": -0.52}, "top": {"r²SCAN+rVV10": 1.47, "r²SCAN": 1.79, "rev-vdW-DF2": 1.45, "PBE0-D3(BJ)": 1.63}, "products": {"r²SCAN+rVV10": -1.23, "r²SCAN": -1.16, "rev-vdW-DF2": -1.12, "PBE0-D3(BJ)": -1.08}}, "barrier_eV": {"r²SCAN+rVV10": 2.04, "r²SCAN": 2.07, "rev-vdW-DF2": 1.99, "PBE0-D3(BJ)": 2.15}, "r²SCAN+rVV10": {"zero-point_energies_to_add_eV": {"before the top": 0.04, "top": -0.08, "products": -0.01}, "top's_imaginary_wavenumber_with_the_rest_of_the_film_held_per_cm": 887, "bare_film": {"M's_neighbours_Å": "O 1.62, O 1.64, O 1.65, C 1.84", "X's_neighbours_Å": "H 1.09, H 1.10, H 1.10, Si 1.84", "angles_at_X_from_M_degrees": [111, 111, 112], "distances_Å": {"M–X": 1.84}, "Bader_charges": {"M": 3.14, "X": -0.73}, "gap_at_Γ_eV": {"r²SCAN+rVV10": 5.89, "PBE0-D3(BJ)": 7.6}}, "before the top": {"distances_Å": {"M–X": 1.83, "M–Y": 4.07, "Y–H": 0.97, "X–H": 3.46}, "Bader_charges": {"M": 3.14, "X": -0.76, "Y": -1.19, "H": 0.62}, "Y's_neighbours_Å": "H 0.97, C 1.42", "gap_at_Γ_eV": {"r²SCAN+rVV10": 5.64, "PBE0-D3(BJ)": 7.66}}, "top": {"distances_Å": {"M–X": 2.13, "M–Y": 1.88, "Y–H": 1.31, "X–H": 1.29}, "Bader_charges": {"M": 3.19, "X": -0.66, "Y": -1.3, "H": 0.41}, "gap_at_Γ_eV": {"r²SCAN+rVV10": 5.48, "PBE0-D3(BJ)": 7.31}}, "products": {"distances_Å": {"M–Y": 1.62}, "Bader_charges": {"M": 3.24, "Y": -1.39}, "Y's_neighbours_Å": "C 1.42, Si 1.62", "gap_at_Γ_eV": {"r²SCAN+rVV10": 5.94, "PBE0-D3(BJ)": 7.67}}, "atoms_about_M_at_the_top_Å": "Si(M) 0.00 0.00 0.00; O 1.05 -0.81 -0.95; O -1.12 -0.70 0.99; O -1.06 0.45 -1.24; H(H) 0.89 1.20 1.03; O(Y) 1.25 -0.01 1.40; C(X) 0.40 2.08 0.23; H 0.76 2.22 -0.79; H -0.60 2.48 0.36; C 1.10 -0.60 2.68; Si 2.69 -0.77 -1.07; H 1.07 2.72 0.84; H 0.84 -1.66 2.58; H 0.32 -0.10 3.27; O 3.17 0.76 -0.81; H 2.05 -0.51 3.22; H 3.42 -1.68 1.10", "rates": {"25 °C": {"log10_prefactor_per_s": 13.9, "log10_rate_once_there_per_s": -20.7, "log10_rate_at_1_bar_per_s": -20.7, "its_range_over_the_methods": [-25.0, -19.9], "free_energy_of_reaction_eV": -1.13}, "400 °C": {"log10_prefactor_per_s": 12.6, "log10_rate_once_there_per_s": -2.7, "log10_rate_at_1_bar_per_s": -6.3, "its_range_over_the_methods": [-8.7, -6.2], "free_energy_of_reaction_eV": -1.01}, "900 °C": {"log10_prefactor_per_s": 12.3, "log10_rate_once_there_per_s": 3.5, "log10_rate_at_1_bar_per_s": -1.5, "its_range_over_the_methods": [-2.9, -1.4], "free_energy_of_reaction_eV": -0.83}}}}], "run_times": ["r²SCAN+rVV10 relaxation of the film alone, in VASP, 3 runs (143 atoms): 249 to 513 s each on 16 vCPUs (Intel Xeon).", "a search for the reaction's paths with the learned potential PET-MAD and D3(BJ), 3 runs (149 atoms): 3,331 to 3,969 s each on 8 vCPUs (Intel Xeon).", "r²SCAN+rVV10 search for the saddle and its two sides, in VASP, with the learned potential PET-MAD choosing the steps, 6 runs (149 atoms): 1,815 to 3,403 s each on 16 vCPUs (AMD EPYC, Intel Xeon).", "r²SCAN+rVV10 relaxation of the products, in VASP, with the learned potential PET-MAD choosing the steps, 12 runs (144 atoms): 207 to 543 s each on 16 vCPUs (AMD EPYC, Intel Xeon).", "single points in r²SCAN+rVV10, then rev-vdW-DF2, then r²SCAN, then PBE0-D3(BJ), in VASP, 23 runs (5 to 149 atoms): 166 to 2,369 s each on 16 vCPUs (AMD EPYC, Intel Xeon).", "r²SCAN+rVV10 vibrations of the reacting atoms, by finite differences, in VASP, 24 runs (143 to 149 atoms): 870 to 3,965 s each on 16 vCPUs (AMD EPYC, Intel Xeon).", "r²SCAN+rVV10 single points with no spin, opposed spins and as a triplet, in VASP, 12 runs (144 to 149 atoms): 365 to 1,206 s each on 16 vCPUs (AMD EPYC, Intel Xeon).", "r²SCAN+rVV10 relaxation of the film once the gas is taken out, in VASP, with the learned potential PET-MAD choosing the steps, 6 runs (143 atoms): 383 to 721 s each on 16 vCPUs (AMD EPYC, Intel Xeon).", "r²SCAN+rVV10 relaxation and vibrations of the free gas, in VASP, 2 runs (5 to 6 atoms): 632 to 964 s each on 16 vCPUs (AMD EPYC, Intel Xeon)."]}